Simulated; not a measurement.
{"material": "amorphous Hf₅₀Zr₂₇Si₂₃ oxide", "family": "amorphous high-κ oxides", "design": {"base": "Hf", "second": "Zr", "second_percent": 27, "third": "Si", "third_percent": 23, "fourth": null, "fourth_percent": 0, "nitrogen": 0}, "nominal_atomic_percent": {"Hf": 16.67, "O": 66.67, "Si": 7.67, "Zr": 9.0}, "method": "One cell of this glass, which learned potentials quenched from the melt and DFT then relaxed. One cell's values scatter about the glass's. Springs kept the hot anions from pairing. So fast a quench leaves more disorder than a real glass has, and the composition may really crystallise or unmix. VASP then calculated the cells in r²SCAN+rVV10 at one k-point, without spin. A cell counts as relaxed if no force is over 0.15 eV/Å. A learned potential proposes how the ions follow a strain or a field, and directions in which it slides are pinned. That can leave one cell's modulus a fifth too high. The moduli are Voigt's averages, an upper bound. Neighbours are counted within 1.32 times the cation's usual distance to its three nearest anions, and their means are over the cations. The mean bond length averages each kind of bond's median. The formation energy is from the elements' crystals and molecules, whose runs had their own cutoff and k-meshes, with no correction. The electrons' responses are plain r²SCAN's. The spectrum is of independent electrons on a finer mesh, with the empty bands raised by HSE06's shift. Tauc's line is fitted where α is 30,000 to 200,000 per cm, and no gap is given where it ends well below the cells' lowest transitions. The index is at 633 nm, from ε∞ in a finite field, with that spectrum's dispersion.", "check_against_measurements": {"summary": "Against measurements on dense films and bulk glasses of oxides and oxynitrides, this method's mean error, and its root-mean-square error in a change, were: density 1% low and 5% (45 cases); Young's modulus 18% low and 21% (29 cases); index 1% high and 3% (34 cases); dielectric constant κ 3% low and 37% (76 cases); Tauc gap 13% low and 23% (31 cases, and 1 with no value). Over amorphous materials of all sorts, they were 1% high and 2% for 50 bond lengths, and 1% high and 13% for 53 coordination numbers. No formation energy or thermal conductivity was compared.", "properties": {"density": {"bar": "met", "least_change_taken_as_resolved": "12%"}, "Young's modulus": {"bar": "missed, with an error in a change of 21% (23% among films), against a bar of 11% and 64% for predicting no change", "least_change_taken_as_resolved": "26%"}, "refractive index": {"bar": "missed, with an error in a change of 4.1% among films, against a bar of 3.5% and 19% for predicting no change", "least_change_taken_as_resolved": "7%"}, "dielectric constant κ": {"bar": "missed, with an error in a change of 37% (45% among films), against a bar of 15% and 90% for predicting no change", "least_change_taken_as_resolved": "57%"}, "Tauc gap": {"bar": "missed, with an error in a change of 23%, against a bar of 9% and 39% for predicting no change", "least_change_taken_as_resolved": "26%"}, "mean bond length": {"bar": "missed, with an error in a change of 2.7% among films, against a bar of 2% and 22% for predicting no change", "least_change_taken_as_resolved": "4%"}, "mean coordination number": {"bar": "missed, with an error in a change of 13% (15% among films), against a bar of 10% and 69% for predicting no change", "least_change_taken_as_resolved": "17%"}}}, "atoms_in_the_cell": {"Hf": 16, "O": 66, "Si": 8, "Zr": 9}, "density_g_per_cm3": 6.716, "youngs_modulus_gpa": 136.637, "mean_coordination": 5.879, "mean_bond_length_angstrom": 2.03, "formation_energy_ev_per_atom": -3.502, "static_dielectric_constant": 15.466, "refractive_index": 1.994, "tauc_gap_ev": 5.46, "bulk_modulus_gpa": 125.7, "shear_modulus_gpa": 51.802, "electronic_dielectric_constant": 3.867, "hse06_gap_between_levels_at_gamma_ev": 5.281, "failures": [], "structure_from_the_learned_potential": {"cubic_cell_side_angstrom": 10.725, "positions_angstrom": {"Hf": [[2.528, 1.058, 6.302], [1.546, 9.588, 3.957], [3.802, 7.339, 3.939], [6.597, 4.514, 7.791], [9.873, 2.891, 6.33], [1.726, 9.938, 10.637], [7.329, 4.481, 4.826], [4.136, 0.626, 2.533], [4.751, 4.065, 2.036], [2.947, 8.536, 7.443], [1.634, 2.659, 3.57], [9.37, 1.434, 3.379], [4.371, 3.993, 5.646], [3.361, 3.724, 9.392], [4.686, 0.727, 8.839], [8.385, 5.504, 0.976]], "O": [[1.089, 6.242, 10.131], [3.245, 4.341, 0.613], [3.254, 10.04, 8.749], [7.825, 0.496, 4.168], [5.81, 7.732, 4.053], [7.403, 6.501, 7.797], [4.425, 4.028, 7.679], [5.639, 1.954, 1.705], [1.098, 4.59, 3.623], [1.191, 3.371, 9.622], [0.721, 0.911, 10.01], [9.894, 9.438, 10.709], [5.321, 9.598, 1.866], [8.288, 4.201, 6.681], [7.904, 5.629, 3.045], [3.215, 0.276, 0.748], [5.808, 5.474, 6.094], [8.691, 3.918, 10.558], [8.311, 6.931, 10.309], [7.878, 9.657, 1.606], [9.766, 2.349, 8.656], [1.133, 9.342, 1.748], [0.436, 2.064, 2.069], [2.718, 1.907, 8.411], [10.359, 10.297, 3.466], [1.489, 6.544, 2.16], [3.319, 8.437, 0.3], [2.009, 9.823, 6.122], [6.798, 9.437, 5.788], [0.398, 4.41, 6.511], [5.604, 7.578, 0.021], [8.752, 3.13, 4.407], [6.57, 4.382, 1.163], [7.93, 6.503, 5.326], [8.647, 2.01, 1.534], [10.226, 6.225, 4.142], [1.689, 7.686, 4.615], [10.008, 6.867, 8.251], [10.26, 4.589, 1.584], [8.169, 0.942, 9.953], [4.823, 2.444, 9.944], [3.207, 5.571, 5.066], [8.55, 8.356, 3.637], [4.147, 6.091, 2.285], [3.623, 6.032, 9.489], [6.006, 5.347, 9.502], [0.722, 1.55, 7.171], [8.146, 8.799, 8.527], [6.606, 0.647, 8.047], [0.141, 1.924, 4.763], [2.714, 2.882, 5.44], [2.471, 0.707, 4.061], [3.334, 9.149, 3.234], [4.462, 0.773, 6.752], [4.146, 8.002, 5.899], [5.351, 0.262, 4.126], [5.003, 7.709, 8.15], [6.166, 2.893, 5.915], [5.622, 10.075, 10.132], [8.453, 1.377, 6.791], [1.315, 8.582, 9.003], [9.769, 6.888, 1.887], [7.183, 2.906, 8.85], [1.729, 6.787, 7.4], [5.486, 4.205, 3.88], [3.457, 2.635, 2.73]], "Si": [[8.12, 1.617, 8.401], [0.201, 5.705, 2.633], [4.866, 9.012, 0.424], [0.916, 1.956, 8.752], [0.797, 7.046, 8.784], [8.677, 6.796, 3.938], [8.504, 7.234, 8.712], [5.127, 6.69, 9.428]], "Zr": [[7.95, 9.717, 10.273], [6.985, 2.557, 0.341], [10.3, 2.82, 0.365], [6.511, 0.775, 5.91], [6.722, 9.518, 3.476], [1.247, 5.827, 5.488], [6.198, 7.606, 6.256], [2.747, 6.391, 0.666], [9.829, 8.948, 1.928]]}}, "structure_relaxed_by_dft": {"cubic_cell_side_angstrom": 10.702, "positions_angstrom": {"Hf": [[2.529, 1.045, 6.294], [1.538, 9.57, 3.95], [3.796, 7.324, 3.936], [6.573, 4.495, 7.768], [9.85, 2.892, 6.308], [1.717, 9.918, 10.604], [7.315, 4.47, 4.812], [4.131, 0.638, 2.525], [4.736, 4.059, 2.04], [2.94, 8.51, 7.428], [1.622, 2.646, 3.574], [9.347, 1.424, 3.363], [4.358, 3.982, 5.631], [3.356, 3.724, 9.376], [4.671, 0.73, 8.829], [8.352, 5.489, 0.976]], "O": [[1.075, 6.217, 10.125], [3.248, 4.335, 0.612], [3.232, 10.023, 8.725], [7.801, 0.5, 4.16], [5.799, 7.714, 4.036], [7.379, 6.471, 7.792], [4.409, 4.021, 7.658], [5.62, 1.943, 1.701], [1.1, 4.576, 3.613], [1.201, 3.38, 9.599], [0.717, 0.92, 9.987], [9.878, 9.42, 10.664], [5.308, 9.585, 1.868], [8.273, 4.194, 6.659], [7.88, 5.621, 3.042], [3.214, 0.281, 0.733], [5.791, 5.464, 6.072], [8.659, 3.91, 10.536], [8.295, 6.93, 10.288], [7.864, 9.642, 1.59], [9.765, 2.372, 8.633], [1.131, 9.317, 1.736], [0.436, 2.053, 2.062], [2.724, 1.903, 8.4], [10.334, 10.281, 3.437], [1.484, 6.54, 2.167], [3.309, 8.424, 0.29], [2.014, 9.795, 6.106], [6.773, 9.42, 5.775], [0.423, 4.388, 6.516], [5.593, 7.56, 0.032], [8.739, 3.124, 4.388], [6.552, 4.373, 1.17], [7.913, 6.502, 5.327], [8.617, 2.003, 1.533], [10.195, 6.194, 4.135], [1.668, 7.672, 4.62], [9.987, 6.852, 8.217], [10.222, 4.567, 1.59], [8.2, 0.957, 9.939], [4.838, 2.45, 9.922], [3.201, 5.552, 5.036], [8.543, 8.351, 3.629], [4.144, 6.076, 2.282], [3.604, 6.027, 9.465], [5.976, 5.314, 9.492], [0.728, 1.551, 7.149], [8.129, 8.786, 8.488], [6.606, 0.642, 8.054], [0.133, 1.907, 4.751], [2.707, 2.866, 5.429], [2.466, 0.704, 4.058], [3.313, 9.119, 3.215], [4.465, 0.768, 6.746], [4.139, 7.977, 5.887], [5.334, 0.27, 4.118], [5.001, 7.701, 8.141], [6.159, 2.896, 5.925], [5.608, 10.054, 10.11], [8.452, 1.365, 6.779], [1.316, 8.552, 8.987], [9.739, 6.864, 1.881], [7.18, 2.903, 8.828], [1.737, 6.76, 7.388], [5.478, 4.178, 3.878], [3.441, 2.634, 2.726]], "Si": [[8.113, 1.611, 8.384], [0.196, 5.685, 2.625], [4.852, 8.998, 0.429], [0.905, 1.968, 8.728], [0.797, 7.014, 8.767], [8.653, 6.791, 3.936], [8.485, 7.219, 8.687], [5.115, 6.674, 9.414]], "Zr": [[7.928, 9.707, 10.235], [6.956, 2.56, 0.322], [10.27, 2.801, 0.368], [6.502, 0.774, 5.901], [6.714, 9.5, 3.467], [1.242, 5.816, 5.478], [6.19, 7.583, 6.25], [2.741, 6.38, 0.673], [9.816, 8.921, 1.904]]}}, "run_times": ["melt and quench on the learned potential PET-MAD-S 1.6 (with VASP's single points, to correct its pressure), 6 runs (99 to 102 atoms): 3,841 to 9,156 s each on 4 vCPUs (AMD EPYC, Intel Xeon).", "r²SCAN+rVV10 relaxation in VASP, 6 runs (99 to 102 atoms): 316 to 566 s each on 16 vCPUs (AMD EPYC, Intel Xeon).", "r²SCAN response to a field in VASP, 4 runs (99 to 102 atoms): 726 to 2,453 s each on 16 vCPUs (AMD EPYC).", "r²SCAN+rVV10 force constants in VASP, 4 runs (99 to 102 atoms): 542 to 671 s each on 16 vCPUs (AMD EPYC, Intel Xeon).", "r²SCAN+rVV10 elastic constants in VASP, 6 runs (99 to 102 atoms): 712 to 1,953 s each on 16 vCPUs (AMD EPYC, Intel Xeon).", "HSE06 levels in VASP, 4 runs (99 to 102 atoms): 176 to 293 s each on 16 vCPUs (AMD EPYC, Intel Xeon).", "r²SCAN optical spectrum in VASP, 4 runs (99 to 102 atoms): 448 to 1,290 s each on 16 vCPUs (AMD EPYC)."]}